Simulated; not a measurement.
{"formula": "FeRhPt2", "space_group": "I4/mmm", "property": "magnetocrystalline anisotropy and orbital moments", "method": {"name": "r²SCAN with spin–orbit coupling, in the projected form, by second variation, summed by tetrahedra", "program": "dft", "known_error": "On 20 ferromagnetic metals in our tests, given their measured structures and orders, it had the measured easy direction for 16 and the anisotropy constant within a factor of two for 10, but another order can reverse its sign. r²SCAN has no unique form for spins that can tilt. On 60 random magnets with small cells, in the DFT code but with smearing, older PAW data and coarser k-meshes, the spin–orbit part in its multicollinear form, which we trust less, differed from the projected form's by a median of 21%, and had the other sign for 6. In the projected form, second variation came within 10% of self-consistent runs for 56 of the 58 of those that had both."}, "notes": ["The anisotropy field is 2K/M, the magnetic hardness is √(K/μ₀M²), and the bound on the energy product is for a coercivity as large as that field.", "With so heavy an element, second variation can be a third off a self-consistent result.", "The anisotropy is for 0 K, and includes the dipolar energy. We haven't tested the orbital moments against measurements.", "The remaining notes are on the crystal's structure and ground state.", "r²SCAN puts the magnetic metals Cr, Fe and Co too low in energy beside many of their compounds, so one that has been made can seem unstable, most of all where that element is among its competing phases.", "The magnetic orders were compared without spin–orbit coupling, which is strong on Rh, and can change which is lowest.", "r²SCAN can give a metal moments that are too large, or that the real one lacks, and can choose the wrong order."], "structure": {"cell": {"a": 3.841, "c": 7.788}, "sites": [["Fe", "2a", 0, 0, 0], ["Rh", "2b", 0, 0, 0.5], ["Pt", "4d", 0, 0.5, 0.25]], "relaxed_in": "r²SCAN", "starting_structure": "a calculated one from the Alexandria database"}, "values": {"anisotropy_constant_MJ_per_m3": 19.1, "anisotropy_energy_meV_per_magnetic_atom": 6.8, "easy_axis": "c", "direction_is_clear_of_the_k_point_error": true, "anisotropy_field_T": 46, "magnetic_hardness_parameter": 4.69, "bound_on_the_energy_product_kJ_per_m3": 217, "spin_magnetisation_T": 1.04, "orbital_moments_μB": {"spins along c": {"Fe": 0.066, "Rh": 0.071, "Pt": 0.078}, "spins along a": {"Fe": 0.088, "Rh": 0.039, "Pt": 0.092}}}, "ground_state": {"method": "r²SCAN", "program": "dft", "energy_above_hull_meV_per_atom": 35, "magnetic_order": "ferromagnetic"}, "notes_on_the_results": {"notes": ["Spin–orbit coupling is added to the collinear state by second variation. In r²SCAN the spin moments within atomic spheres are Fe 3.45, Rh 1.00, Pt 0.45 μB. The magnetic atoms are taken to be those of Fe.", "The easy axis is c. Spins at right angles to it, along a, cost 6.84 meV per magnetic atom more, so K = 19.08 MJ/m³, to within about 0.51 from the k-points and how they are summed.", "In meV per magnetic atom, the energy along a less that along c is made of +6.51 from spin–orbit coupling in second variation with smearing, +0.36 from removing the smearing and −0.03 from the dipolar fields between the atoms (without a sample's shape). Half the change in each element's spin–orbit energy is Fe −0.65, Rh −0.51, Pt +6.30. That splits what two elements cause together equally between them, and would add up to the first part if second order were exact.", "Orbital moments are means over a site's atoms, projected on orthogonalised (Löwdin) atomic orbitals, in second variation, and positive where parallel to the atom's spin.", "The dipolar part is summed over the spin density of the run without spin–orbit coupling. It leaves out each atom's field on itself, taking an atom to be all the points that lie nearest to it.", "In its projected form, r²SCAN sees the spin density only along the direction that is being tested, so a tilt of the spins away from that direction has no exchange field.", "The finest k-mesh has 6,912 points. The directions' energies are summed on it by tetrahedra, which have no smearing but converge more slowly with the k-mesh. The density, the spin and orbital moments and the elements' shares have a Gaussian smearing of 0.1 eV. The PAW data and the cutoff, of 627 eV, are the defaults of the DFT code.", "The remaining notes are on the crystal's structure and ground state.", "The crystal lies 35 meV per atom above another structure of this formula, one from OQMD in space group P4/mmm."]}, "run_times": {"this_property": ["r²SCAN single point (4 atoms, 864 k-points, spin-polarised): 20 s on 4 vCPUs (Intel Xeon).", "NumPy and SciPy, dipolar sum over the spin density: 2 s on 4 vCPUs (Intel Xeon).", "r²SCAN single point with force-theorem magnetic anisotropy, continued from the converged state (4 atoms, 864 k-points, 6,912-point k-mesh for the non-self-consistent bands, spin-polarised): 2.6 min on 4 vCPUs (Intel Xeon).", "Together these used 12 vCPU-minutes."]}}